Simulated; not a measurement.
{"formula": "PtP2S6", "space_group": "R3", "property": "spin–orbit splittings at the band edges", "method": {"name": "r²SCAN with spin–orbit coupling", "program": "dft", "known_error": "In our tests on 11 semiconductors with no atom heavier than tellurium, r²SCAN's split-off energies were typically 5% under the measured ones (in Carrier and Wei, arXiv:cond-mat/0403409), while its gaps are usually too narrow, and its spin splittings have had only one test against measurement (Sakano et al., arXiv:1205.3005)."}, "notes": ["The bands, and so the gap, were made self-consistent with spin–orbit coupling, with no atom moved.", "Coordinates of k are in the reciprocal axes of the conventional cell.", "The remaining notes are on the crystal's structure and ground state.", "The gap in r²SCAN+rVV10 is typically 20 to 30% too narrow, by our tests."], "structure": {"cell": {"a": 5.783, "c": 19.285}, "sites": [["Pt", "3a", 0, 0, 0], ["P", "3a", 0, 0, 0.2767], ["P", "3a", 0, 0, 0.3889], ["S", "9b", 0, 0.3185, 0.0812], ["S", "9b", -0.0016, 0.6808, 0.9187]], "relaxed_in": "r²SCAN+rVV10", "starting_structure": "a guess, made by putting other elements into another crystal's structure, and relaxing or resizing it with learned potentials"}, "values": {"r²SCAN_gap_without_the_coupling_eV": 1.45, "r²SCAN_gap_with_the_coupling_eV": 1.43, "valence_top_at": "near k = (0.35, 0.32, 0.06)", "conduction_bottom_at": "near k = (0.37, −0.21, 0.58)", "valence_spin_splitting_meV": 52, "conduction_spin_splitting_meV": 43}, "ground_state": {"method": "r²SCAN+rVV10", "program": "dft", "energy_above_hull_meV_per_atom": 8, "magnetic_order": "none"}, "notes_on_the_results": {"notes": ["Without the coupling, neither edge is a threefold level that lies clear of the other bands, so no split-off energy is given.", "Spins at the valence edge: the band's two branches lie 52 meV apart. The edge is a valley away from the k-points at which time reversal makes them meet, so it has no linear coefficient. Of such points the band comes nearest to the edge at the zone-boundary point k = (0, 0.5, 1), 80 meV lower, near which its branches part by 2αk, with α of 0.18 eV Å roughly along [0 1 0] and next to nothing across it.", "Spins at the conduction edge: the band's two branches lie 43 meV apart. The edge is a valley away from the k-points at which time reversal makes them meet, so it has no linear coefficient. Of such points the band comes nearest to the edge at the zone-boundary point k = (0.5, 0, 0.5), 168 meV higher, near which its branches part by 2αk, with α of 0.49 eV Å roughly along [1 −3 −1], 0.12 roughly along [3 2 0], and next to nothing at right angles to both.", "The remaining notes are on the crystal's structure and ground state.", "An estimate puts this formula's other structure higher. It rests on a stored DFT result in the DFT code's r²SCAN, shifted by a fit to the scale of the DFT code's r²SCAN+rVV10. Only the shift depends on a structure that a learned potential relaxed."]}, "run_times": {"this_property": ["r²SCAN single point, 2 runs (9 atoms): 6 s (4×4×4 k-mesh) and 13 s (245 k-points) on 4 vCPUs (AMD EPYC).", "r²SCAN single point with band energies, 4 runs (9 atoms, 4×4×4 k-mesh): from 11 s (bands at 30 k-points) to 15 s (bands at 70 k-points) on 4 vCPUs (AMD EPYC), summing to 52 s.", "r²SCAN+SOC single point with band energies (9 atoms, 4×4×4 k-mesh, with a search for the band edges over many further k-points): 14 s on 16 vCPUs (AMD EPYC).", "Together these used 8.5 vCPU-minutes."]}}